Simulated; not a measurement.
{"step": "SiFI3* → SiI3* + F*", "face": "NiSi(111)", "about": "Part of a network of reactions for the thermal atomic layer deposition of NiSi on itself. The slab was cut from the crystal at rev-vdW-DF2's lattice (a = 5.156, b = 3.364, c = 5.600 Å), and is 8.2 Å thick, with its lowest 57% of atoms held and Ni and Si outermost. In rev-vdW-DF2 it had the lowest surface energy, by only 1 to 3%, of 39 endings of 9 low-index faces that aren't polar, each in its smallest cell, at chemical potentials midway between those of the film's equilibria with its two neighbouring solids. In rev-vdW-DF2's tests of this slab with Cl, CO and an adatom, a finer k-mesh than the energies' moved an energy of adsorption by up to 0.01 eV (0.8%), a wider cell (where the site was the same) by 0.009 eV (0.7%), and more held layers by 0.03 eV (2.3%), where the percentages are of those energies' mean size.", "method": "Plane-wave PAW DFT in our DFT code. rev-vdW-DF2 made the structures and vibrations, from starts that learned potentials proposed, and r²SCAN+rVV10, optB88-vdW and RPBE are single points on those structures. optB88-vdW is close kin to rev-vdW-DF2, so their agreement shows little, and RPBE has no dispersion, so it binds large fragments too weakly. A star marks what is adsorbed. Each fragment is alone in its cell on a clean face, where a film that grows is crowded and rough. Energies are electronic, with no zero-point energy unless they say so. The slab is Ni42Si48, with its lowest 51 atoms held, in a cell of 1.16 nm² by 27.5 Å, with a dipole correction. Its k-mesh is 2×2 shifted for structures and 3×3 shifted for energies, which are extrapolated from a Gaussian smearing of 0.2 eV. Each energy had a search for lower electronic states. rev-vdW-DF2's also tested for a magnet, and the other methods have spin only where it found one. Wavenumbers are with the slab held still, so by the reduced mass the stretch of a bond to one of its atoms is too low, by up to about half where that atom is much the lighter. Reactants and products are each at their lowest found, and apart, from runs that aren't among those timed here. For a metal complex that any cycle doses, a whole silane, H2, O2, O3 and N2O, that is only among the forms in which it lands from the gas. Free molecules and solids were relaxed in rev-vdW-DF2 too, in cells and meshes of their own, and each method has one cutoff for them and the slab. Atoms count as bonded within 1.22 times the sum of their covalent radii plus 0.1 Å, and hollows of different stacking aren't told apart.", "search": "The learned potential PET-MAD began 36 scans and 80 guesses with the bonds half made, and refined the lowest. Another learned potential climbed from 32 copies of the lowest tops. DFT tried 4 of the lowest paths, and a lower one may exist. Moves between sites and conformers are taken to be faster than the step. One calculator jumped between all these structures, which is the likely cause of any warning on its trajectory's energy.", "known_errors": ["Against 15 barriers of small molecules on Ru, Rh, Ir and NiAl, derived from measurements (three are those of functionals that match molecular beams, one of them RPBE), the mean absolute error was 0.41 eV (46% of the mean size) in rev-vdW-DF2, 0.50 (55%) in r²SCAN+rVV10, 0.35 (39%) in optB88-vdW and 0.16 (18%) in RPBE. On average rev-vdW-DF2 put the 7 from the gas 0.56 eV (77%) too low, the 5 splittings on the surface 0.29 eV (31%) too low and the 3 recombinations 0.28 eV (22%) too high. In rev-vdW-DF2, 29 differences between them of over 0.2 eV (0.87 on average) were 58% off, and 86% had the right sign. So rev-vdW-DF2 missed our pass mark (0.2 eV and 25%, with differences under 50% off and 85% right in sign). RPBE met it. Trends between faces are barely tested. No measured case had a halogen, a precursor or a large ligand, or was on Mo or a silicide.", "A random 162 steps were searched again on PET-MAD alone, about three times as hard and from another seed. In rev-vdW-DF2 its top was over 0.1 eV lower (about 14% of a typical barrier) in 24, and that much higher in 11. Only 10 of the lower ones were converged saddles that lead to the products, and those were at most 0.5 eV lower.", "As a test of the program alone, VASP made r²SCAN+rVV10 single points on the same structures for 1099 steps of smaller fragments without spin. Its barriers differed from our DFT code's by a mean 0.004 eV (0.6% of their mean size), and by at most 0.03."], "outcome": "On the lowest proposed path DFT couldn't converge this step's saddle, so the barrier is only an estimate, which may be too high or too low. The top is no stationary point: DFT relaxed it with its reacting coordinates held where PET-MAD's path was highest, and with springs on any other bond within the adsorbate that was about to part. Its distances from the slab were held too, as a first relaxation slid away from that point or was otherwise unsound. ", "reaction_energy_eV": {"rev-vdW-DF2": -1.6, "r²SCAN+rVV10": -1.72, "optB88-vdW": -1.54, "RPBE": -1.34, "range": "0.38 eV, 25% of their mean size (0.18 eV without RPBE)", "signs": "agree"}, "in_rev-vdW-DF2": {"apart": {"SiFI3*": "no bond to the slab", "F*": "F to 1 Si", "SiI3*": "Si to 1 Ni; I to 1 Si"}, "at_the_top": {"bonds_to_the_slab_Å": {"I4–Si(s)": [2.95], "I5–Ni(s)": [3.05]}, "own_bonds_Å": {"F1–Si2": 1.61, "Si2–I3": 2.44, "Si2–I4": 2.49, "Si2–I5": 2.45}, "bader_charge_e": 0.06, "bader_charges_e": {"F1": -0.85, "Si2": 2.0, "I3": -0.4, "I4": -0.31, "I5": -0.38}, "work_function_eV": {"clean": 4.92, "with_it": 4.65}, "d_band_centre_of_the_bonded_atoms_when_clean_eV": -2.02, "largest_move_of_a_slab_atom_Å": 0.12, "wavenumbers_cm-1": "7i 15 20 26 35 48 59 64 79 175 180 189 380 406 827", "structure_Å": "F1 0.00 0.00 4.92; Si2 0.35 -0.05 3.35; I3 2.40 1.25 3.05; I4 -1.77 0.86 2.39; I5 0.66 -2.43 2.87; Si(s) -0.11 0.30 0.02; Ni(s) 0.48 -1.94 -0.14"}}, "notes": ["SiFI3* is taken as it lands from the gas, with no full bond from its Si to the slab. A form with one may be much lower, and may be the one in which it lands on another face.", "Past the top further bonds part, to give SiI2* + F* + I*, so the path doesn't end at the equation's products, and any backward rate follows only from detailed balance.", "In RPBE the reactant lies above the free molecule at this structure, so that method's rates here mean little."], "run_times": ["a search for a fragment's poses with the learned potential PET-MAD (95 atoms): 589 s on 16 vCPUs (AMD EPYC).", "a search for a step's saddles with the learned potential PET-MAD (95 atoms): 5,090 s on 16 vCPUs (Intel Xeon).", "rev-vdW-DF2 search for a saddle and its ends in our DFT code, with the learned potential PET-MAD choosing the steps (95 atoms): 11,103 s on 16 vCPUs (Intel Xeon).", "rev-vdW-DF2 relaxation of a slab in our DFT code (90 atoms): 40 s on 16 vCPUs (AMD EPYC).", "rev-vdW-DF2 single point on a slab in our DFT code, with a search for lower electronic states, 3 runs (90 to 95 atoms): 25 to 306 s each on 16 vCPUs (AMD EPYC).", "r²SCAN+rVV10 single point on a slab in our DFT code, with a search for lower electronic states, 2 runs (90 to 95 atoms): 163 to 171 s each on 16 vCPUs (AMD EPYC).", "optB88-vdW single point on a slab in our DFT code, with a search for lower electronic states, 2 runs (90 to 95 atoms): 38 to 67 s each on 16 vCPUs (AMD EPYC).", "RPBE single point on a slab in our DFT code, with a search for lower electronic states, 2 runs (90 to 95 atoms): 40 to 43 s each on 16 vCPUs (AMD EPYC).", "searches for saddles and their ends with a learned potential, and not DFT (95 atoms): 5 s on one shared H100.", "rev-vdW-DF2 relaxation of a held top in our DFT code, with the learned potential PET-MAD choosing the steps (95 atoms): 66 s on 16 vCPUs (AMD EPYC).", "rev-vdW-DF2 force constants of an adsorbate by finite differences in our DFT code (95 atoms): 527 s on 16 vCPUs (AMD EPYC)."]}